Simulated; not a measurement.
{"series": "Ions by the loss of NH2 from MCp(NH2), in the gas", "what_changes": "the central atom, M", "about": "These values are gathered from the members' own records, and the series may have further members that aren't given here. A pair of members is compared in the methods that have both. The methods disagree on it if two put it in opposite orders, each by more than any stated margin, and it's otherwise too close to tell if one is within that margin. Signs are counted likewise. A percentage is null where the mean size is within the margin. Agreement between methods doesn't show that they're right.", "quantities": [{"quantity": "the threshold at 0 K of dissociative attachment, with the electron on what is lost, in eV", "methods_and_checks": ["A threshold is the least energy that an electron has to bring for the parts at rest, with no barrier or resonance calculated, and a negative one means that the step gives out energy. Single points in PySCF, in a triple-zeta basis with diffuse functions (quadruple zeta for CCSD(T)), on ωB97X-D3(BJ) structures, with a shared spin–orbit shift and, unless the value is vertical, zero-point energy. A member may never have been made. Each ion has the lowest form that any start reached. Other isomers weren't searched for, and may lie lower. Thresholds of attachment aren't checked against measurements."], "members": [{"member": "e⁻ + TiCp(NH2) → TiCp + NH2⁻", "note": "The doublet of TiCp lies too close to its quartet to be sure of its spin.", "ωB97M-V": 3.6, "PBE0-D3(BJ)": 3.6, "r²SCAN-D4": 3.63, "B2GP-PLYP-D3(BJ)": 3.6, "CCSD(T)": 3.62}, {"member": "e⁻ + ZrCp(NH2) → ZrCp + NH2⁻", "note": "The doublet of ZrCp lies too close to its quartet to be sure of its spin.", "ωB97M-V": 3.76, "PBE0-D3(BJ)": 3.68, "r²SCAN-D4": 3.68, "B2GP-PLYP-D3(BJ)": 3.88, "CCSD(T)": 3.78}, {"member": "e⁻ + HfCp(NH2) → HfCp + NH2⁻", "note": "In ωB97M-V, HfCp(NH2) is a mixture of spins (⟨S²⟩ is 0.29, against 0.00 for a pure singlet), and no energy is corrected for that. In the reference determinant of CCSD(T), HfCp is a mixture of spins (⟨S²⟩ is 0.97, against 0.75 for a pure doublet), which makes CCSD(T) and B2GP-PLYP-D3(BJ) less sure.", "ωB97M-V": 3.85, "PBE0-D3(BJ)": 3.87, "r²SCAN-D4": 3.88, "B2GP-PLYP-D3(BJ)": 3.88, "CCSD(T)": 3.66}, {"member": "e⁻ + CrCp(NH2) → CrCp + NH2⁻", "ωB97M-V": 3.02, "PBE0-D3(BJ)": 3.13, "r²SCAN-D4": 3.2, "B2GP-PLYP-D3(BJ)": 3.0, "CCSD(T)": 3.23}, {"member": "e⁻ + MoCp(NH2) → MoCp + NH2⁻", "ωB97M-V": 3.58, "PBE0-D3(BJ)": 3.63, "r²SCAN-D4": 3.55, "B2GP-PLYP-D3(BJ)": 3.78, "CCSD(T)": 3.66}, {"member": "e⁻ + MnCp(NH2) → MnCp + NH2⁻", "ωB97M-V": 2.72, "PBE0-D3(BJ)": 2.63, "r²SCAN-D4": 2.55, "B2GP-PLYP-D3(BJ)": 2.6, "CCSD(T)": 2.58}, {"member": "e⁻ + FeCp(NH2) → FeCp + NH2⁻", "note": "The quartet of FeCp lies too close to its sextet to be sure of its spin.", "ωB97M-V": 3.1, "PBE0-D3(BJ)": 2.99, "r²SCAN-D4": 2.99, "B2GP-PLYP-D3(BJ)": 2.95, "CCSD(T)": 2.96}, {"member": "e⁻ + PdCp(NH2) → PdCp + NH2⁻", "note": "ωB97M-V is 0.37 eV from CCSD(T) for this value, so the main value is unsure. PdCp keeps 1 imaginary mode, of up to 122i cm⁻¹, which pushing the atoms that way didn't remove.", "ωB97M-V": 1.4, "PBE0-D3(BJ)": 1.7, "r²SCAN-D4": 1.95, "B2GP-PLYP-D3(BJ)": 1.8, "CCSD(T)": 1.77}], "agreement": {"margin": 0.05, "all methods": {"on_each_member's_sign": {"agree": 8, "disagree": 0}, "on_each_pair's_order": {"agree": 21, "disagree": 3, "too_close_to_tell": 4}}, "PBE0-D3(BJ) against ωB97M-V": {"on_each_member's_sign": {"agree": 8, "disagree": 0}, "on_each_pair's_order": {"agree": 25, "disagree": 1, "too_close_to_tell": 2}, "mean_difference": 0.025, "mean_absolute_difference_as_percent_of_the_mean_size": 3.0, "mean_absolute_difference_in_changes_between_members_as_percent_of_their_mean_size": 17.4}, "r²SCAN-D4 against ωB97M-V": {"on_each_member's_sign": {"agree": 8, "disagree": 0}, "on_each_pair's_order": {"agree": 25, "disagree": 1, "too_close_to_tell": 2}, "mean_difference": 0.05, "mean_absolute_difference_as_percent_of_the_mean_size": 4.7, "mean_absolute_difference_in_changes_between_members_as_percent_of_their_mean_size": 28.0}, "B2GP-PLYP-D3(BJ) against ωB97M-V": {"on_each_member's_sign": {"agree": 8, "disagree": 0}, "on_each_pair's_order": {"agree": 25, "disagree": 0, "too_close_to_tell": 3}, "mean_difference": 0.0575, "mean_absolute_difference_as_percent_of_the_mean_size": 4.2, "mean_absolute_difference_in_changes_between_members_as_percent_of_their_mean_size": 24.0}, "CCSD(T) against ωB97M-V": {"on_each_member's_sign": {"agree": 8, "disagree": 0}, "on_each_pair's_order": {"agree": 23, "disagree": 2, "too_close_to_tell": 3}, "mean_difference": 0.0287, "mean_absolute_difference_as_percent_of_the_mean_size": 4.7, "mean_absolute_difference_in_changes_between_members_as_percent_of_their_mean_size": 25.8}}}, {"quantity": "the threshold at 0 K of dissociative ionisation, in eV", "methods_and_checks": ["A threshold is the least energy that an electron has to bring for the parts at rest, with no barrier or resonance calculated, and a negative one means that the step gives out energy. Single points in PySCF, in a triple-zeta basis with diffuse functions (quadruple zeta for CCSD(T)), on ωB97X-D3(BJ) structures, with a shared spin–orbit shift and, unless the value is vertical, zero-point energy. A member may never have been made. Each ion has the lowest form that any start reached. Other isomers weren't searched for, and may lie lower. The check that follows covers only the members that are marked as within it. On 16 measured thresholds of dissociative ionisation (of halomethanes, three hydrides and three carbonyls), ωB97M-V is off by a mean of 0.25 eV (2.1%), which passes the limit of 3% that was set beforehand, as do its trends."], "members": [{"member": "e⁻ + TiCp(NH2) → TiCp⁺ + NH2 + 2 e⁻", "ωB97M-V": 9.69, "PBE0-D3(BJ)": 9.64, "r²SCAN-D4": 9.7, "B2GP-PLYP-D3(BJ)": 9.77, "CCSD(T)": 9.92}, {"member": "e⁻ + ZrCp(NH2) → ZrCp⁺ + NH2 + 2 e⁻", "ωB97M-V": 9.77, "PBE0-D3(BJ)": 9.7, "r²SCAN-D4": 9.71, "B2GP-PLYP-D3(BJ)": 9.85, "CCSD(T)": 9.94}, {"member": "e⁻ + HfCp(NH2) → HfCp⁺ + NH2 + 2 e⁻", "note": "The methods disagree on the spin of HfCp⁺: the triplet is lower in PBE0-D3(BJ) and r²SCAN-D4, by up to 0.08 eV. The relaxed HfCp⁺ is taken as the singlet in every method. In ωB97M-V, HfCp(NH2) is a mixture of spins (⟨S²⟩ is 0.29, against 0.00 for a pure singlet), and no energy is corrected for that. Its own record has more doubts.", "ωB97M-V": 10.49, "PBE0-D3(BJ)": 10.32, "r²SCAN-D4": 10.31, "B2GP-PLYP-D3(BJ)": 10.46, "CCSD(T)": 10.54}, {"member": "e⁻ + CrCp(NH2) → CrCp⁺ + NH2 + 2 e⁻", "ωB97M-V": 9.95, "PBE0-D3(BJ)": 9.92, "r²SCAN-D4": 10.01, "B2GP-PLYP-D3(BJ)": 9.96, "CCSD(T)": 10.18}, {"member": "e⁻ + MoCp(NH2) → MoCp⁺ + NH2 + 2 e⁻", "ωB97M-V": 9.99, "PBE0-D3(BJ)": 9.96, "r²SCAN-D4": 10.02, "B2GP-PLYP-D3(BJ)": 10.05, "CCSD(T)": 10.15}, {"member": "e⁻ + MnCp(NH2) → MnCp⁺ + NH2 + 2 e⁻", "ωB97M-V": 10.0, "PBE0-D3(BJ)": 9.89, "r²SCAN-D4": 9.95, "B2GP-PLYP-D3(BJ)": 9.98, "CCSD(T)": 10.11}, {"member": "e⁻ + FeCp(NH2) → FeCp⁺ + NH2 + 2 e⁻", "ωB97M-V": 10.27, "PBE0-D3(BJ)": 10.15, "r²SCAN-D4": 10.2, "B2GP-PLYP-D3(BJ)": 10.26, "CCSD(T)": 10.4}, {"member": "e⁻ + PdCp(NH2) → PdCp⁺ + NH2 + 2 e⁻", "note": "ωB97M-V is 0.37 eV from CCSD(T) for this value, so the main value is unsure.", "ωB97M-V": 9.05, "PBE0-D3(BJ)": 9.06, "r²SCAN-D4": 9.19, "B2GP-PLYP-D3(BJ)": 9.21, "CCSD(T)": 9.42}], "agreement": {"margin": 0.05, "all methods": {"on_each_member's_sign": {"agree": 8, "disagree": 0}, "on_each_pair's_order": {"agree": 24, "disagree": 0, "too_close_to_tell": 4}}, "PBE0-D3(BJ) against ωB97M-V": {"on_each_member's_sign": {"agree": 8, "disagree": 0}, "on_each_pair's_order": {"agree": 25, "disagree": 0, "too_close_to_tell": 3}, "mean_difference": -0.0712, "mean_absolute_difference_as_percent_of_the_mean_size": 0.7, "mean_absolute_difference_in_changes_between_members_as_percent_of_their_mean_size": 14.4}, "r²SCAN-D4 against ωB97M-V": {"on_each_member's_sign": {"agree": 8, "disagree": 0}, "on_each_pair's_order": {"agree": 24, "disagree": 0, "too_close_to_tell": 4}, "mean_difference": -0.015, "mean_absolute_difference_as_percent_of_the_mean_size": 0.8, "mean_absolute_difference_in_changes_between_members_as_percent_of_their_mean_size": 23.5}, "B2GP-PLYP-D3(BJ) against ωB97M-V": {"on_each_member's_sign": {"agree": 8, "disagree": 0}, "on_each_pair's_order": {"agree": 25, "disagree": 0, "too_close_to_tell": 3}, "mean_difference": 0.0413, "mean_absolute_difference_as_percent_of_the_mean_size": 0.6, "mean_absolute_difference_in_changes_between_members_as_percent_of_their_mean_size": 15.7}, "CCSD(T) against ωB97M-V": {"on_each_member's_sign": {"agree": 8, "disagree": 0}, "on_each_pair's_order": {"agree": 24, "disagree": 0, "too_close_to_tell": 4}, "mean_difference": 0.181, "mean_absolute_difference_as_percent_of_the_mean_size": 1.8, "mean_absolute_difference_in_changes_between_members_as_percent_of_their_mean_size": 23.0}}}, {"quantity": "the threshold at 0 K of dissociative attachment, with the electron on what remains, in eV", "methods_and_checks": ["A threshold is the least energy that an electron has to bring for the parts at rest, with no barrier or resonance calculated, and a negative one means that the step gives out energy. Single points in PySCF, in a triple-zeta basis with diffuse functions (quadruple zeta for CCSD(T)), on ωB97X-D3(BJ) structures, with a shared spin–orbit shift and, unless the value is vertical, zero-point energy. A member may never have been made. Each ion has the lowest form that any start reached. Other isomers weren't searched for, and may lie lower. Thresholds of attachment aren't checked against measurements."], "members": [{"member": "e⁻ + TiCp(NH2) → TiCp⁻ + NH2", "note": "The methods disagree on the spin of TiCp⁻: the quintet is lower in PBE0-D3(BJ) and r²SCAN-D4, by up to 0.15 eV. The relaxed TiCp⁻ is taken as the triplet in every method. In r²SCAN-D4, TiCp⁻ slid away from the electronic state that it started in.", "ωB97M-V": 3.74, "PBE0-D3(BJ)": 3.81, "r²SCAN-D4": 3.78, "B2GP-PLYP-D3(BJ)": 3.81, "CCSD(T)": 3.75}, {"member": "e⁻ + ZrCp(NH2) → ZrCp⁻ + NH2", "note": "In ωB97M-V, ZrCp⁻ is a mixture of spins (⟨S²⟩ is 2.20, against 2.00 for a pure triplet), and no energy is corrected for that.", "ωB97M-V": 3.78, "PBE0-D3(BJ)": 3.61, "r²SCAN-D4": 3.57, "B2GP-PLYP-D3(BJ)": 3.85, "CCSD(T)": 3.62}, {"member": "e⁻ + HfCp(NH2) → HfCp⁻ + NH2", "note": "In ωB97M-V, HfCp(NH2) is a mixture of spins (⟨S²⟩ is 0.29, against 0.00 for a pure singlet), and no energy is corrected for that. In the reference determinant of CCSD(T), HfCp⁻ is a mixture of spins (⟨S²⟩ is 2.22, against 2.00 for a pure triplet), which makes CCSD(T) and B2GP-PLYP-D3(BJ) less sure.", "ωB97M-V": 4.29, "PBE0-D3(BJ)": 3.92, "r²SCAN-D4": 3.88, "B2GP-PLYP-D3(BJ)": 4.24, "CCSD(T)": 3.99}, {"member": "e⁻ + CrCp(NH2) → CrCp⁻ + NH2", "ωB97M-V": 2.89, "PBE0-D3(BJ)": 2.73, "r²SCAN-D4": 2.62, "B2GP-PLYP-D3(BJ)": 2.78, "CCSD(T)": 2.99}, {"member": "e⁻ + MoCp(NH2) → MoCp⁻ + NH2", "ωB97M-V": 3.3, "PBE0-D3(BJ)": 3.21, "r²SCAN-D4": 3.02, "B2GP-PLYP-D3(BJ)": 3.47, "CCSD(T)": 3.27}, {"member": "e⁻ + MnCp(NH2) → MnCp⁻ + NH2", "ωB97M-V": 2.63, "PBE0-D3(BJ)": 2.65, "r²SCAN-D4": 2.78, "B2GP-PLYP-D3(BJ)": 2.48, "CCSD(T)": 2.67}, {"member": "e⁻ + FeCp(NH2) → FeCp⁻ + NH2", "ωB97M-V": 2.91, "PBE0-D3(BJ)": 2.89, "r²SCAN-D4": 2.71, "B2GP-PLYP-D3(BJ)": 2.94, "CCSD(T)": 2.91}, {"member": "e⁻ + PdCp(NH2) → PdCp⁻ (rearranged) + NH2", "note": "PdCp⁻ has 2 stretched or broken Pd–C bonds (3.37 Å). So this value isn't comparable with an intact ion's.", "ωB97M-V": 0.86, "PBE0-D3(BJ)": 0.94, "r²SCAN-D4": 1.12, "B2GP-PLYP-D3(BJ)": 0.93, "CCSD(T)": 1.12}], "agreement": {"margin": 0.05, "all methods": {"on_each_member's_sign": {"agree": 8, "disagree": 0}, "on_each_pair's_order": {"agree": 24, "disagree": 3, "too_close_to_tell": 1}}, "PBE0-D3(BJ) against ωB97M-V": {"on_each_member's_sign": {"agree": 8, "disagree": 0}, "on_each_pair's_order": {"agree": 26, "disagree": 0, "too_close_to_tell": 2}, "mean_difference": -0.08, "mean_absolute_difference_as_percent_of_the_mean_size": 4.0, "mean_absolute_difference_in_changes_between_members_as_percent_of_their_mean_size": 15.2}, "r²SCAN-D4 against ωB97M-V": {"on_each_member's_sign": {"agree": 8, "disagree": 0}, "on_each_pair's_order": {"agree": 24, "disagree": 2, "too_close_to_tell": 2}, "mean_difference": -0.115, "mean_absolute_difference_as_percent_of_the_mean_size": 7.5, "mean_absolute_difference_in_changes_between_members_as_percent_of_their_mean_size": 23.8}, "B2GP-PLYP-D3(BJ) against ωB97M-V": {"on_each_member's_sign": {"agree": 8, "disagree": 0}, "on_each_pair's_order": {"agree": 26, "disagree": 0, "too_close_to_tell": 2}, "mean_difference": 0.0125, "mean_absolute_difference_as_percent_of_the_mean_size": 3.0, "mean_absolute_difference_in_changes_between_members_as_percent_of_their_mean_size": 10.8}, "CCSD(T) against ωB97M-V": {"on_each_member's_sign": {"agree": 8, "disagree": 0}, "on_each_pair's_order": {"agree": 26, "disagree": 0, "too_close_to_tell": 2}, "mean_difference": -0.01, "mean_absolute_difference_as_percent_of_the_mean_size": 3.7, "mean_absolute_difference_in_changes_between_members_as_percent_of_their_mean_size": 16.6}}}]}